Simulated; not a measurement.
{"formula": "Fe2NbTe3", "space_group": "P2_1/m", "property": "one free layer's structure and bands, and the energy to peel it off the crystal", "method": {"name": "r²SCAN+rVV10", "program": "dft", "known_error": "Layers with moments or a Hubbard U are all but untested against measurement, and in our tests of r²SCAN+rVV10 on others its exfoliation energies lay within the wide scatter of measurements for three crystals and 35% under the one measurement for a fourth, and of gapless layers only graphene has been compared, whose work function it put 0.3 eV too low."}, "notes": ["The layer's values leave out spin–orbit coupling.", "The free layer keeps the order of spins that it has within the crystal, and no other was tried.", "r²SCAN can give a metal moments that the real one lacks, so the layer's may be false, and so may the bands that it has with them.", "The shortest contact between the crystal's layers is Te–Te.", "The layer was relaxed with about 14 Å of vacuum between its images, keeping its symmetry, and wasn't tested for distortions or unstable vibrations. Its cell is converged to about 0.3% by its stress, with any steps made between relaxations in fixed cells.", "The space group and the ground state are the bulk crystal's, as are the sizes of the errors in the later notes, though their warnings about the method hold for the layer too.", "The remaining notes are on the crystal's structure and ground state.", "r²SCAN+rVV10 can give a metal moments that are too large, or that the real one lacks, and can choose the wrong order.", "r²SCAN puts the magnetic metals Cr, Fe and Co too low in energy beside many of their compounds, so this crystal's energy above the hull may be too high."], "caution": "Some of these results are doubtful; see the notes after them.", "structure": {"free_layer": {"layer_group_in_its_standard_setting": "p2_1/m11", "cell": {"a": 3.692, "b": 11.02, "gamma": 90.0}, "columns": ["element", "x", "y", "height_Å", "moment_within_its_sphere_μB"], "atoms": [["Fe", 0.75, 0.9696, -0.668, 2.67], ["Fe", 0.75, 0.5859, -0.01, 2.85], ["Fe", 0.25, 0.414, 0.01, 2.85], ["Fe", 0.25, 0.0304, 0.668, 2.67], ["Nb", 0.75, 0.2191, -0.234, -0.54], ["Nb", 0.25, 0.7809, 0.234, -0.54], ["Te", 0.25, 0.0937, -1.987, 0.0], ["Te", 0.75, 0.4175, -1.891, -0.01], ["Te", 0.75, 0.7555, -1.854, 0.01], ["Te", 0.25, 0.2445, 1.854, 0.01], ["Te", 0.25, 0.5825, 1.891, -0.01], ["Te", 0.75, 0.9063, 1.987, 0.0]], "relaxed_in": "r²SCAN+rVV10"}, "bulk_crystal": {"cell": {"a": 7.885, "b": 3.692, "c": 10.427, "beta": 107.5}, "sites": [["Fe", "2e", 0.0354, 0.25, 0.4404], ["Fe", "2e", 0.5891, 0.25, 0.0853], ["Nb", "2e", 0.2381, 0.25, 0.7101], ["Te", "2e", 0.5982, 0.25, 0.8349], ["Te", "2e", 0.7133, 0.25, 0.49], ["Te", "2e", 0.939, 0.25, 0.1734]], "relaxed_in": "r²SCAN+rVV10", "starting_structure": "a calculated one from the Alexandria database"}}, "values": {"exfoliation_energy_meV_per_Å2": 21.4, "exfoliation_energy_meV_per_atom": 72, "layer_band_gap_eV": 0.0, "layer_states_at_fermi_level_per_eV_per_atom": 0.19, "layer_band_overlap_eV": 0.61, "layer_work_function_eV": 4.57, "layer_magnetic_order": "ferrimagnetic", "layer_net_moment_μB_per_formula_unit": 4.78, "layer_thickness_between_outermost_nuclei_Å": 3.97, "layer_strain_when_freed_percent": 0.0, "layer_spacing_in_the_crystal_Å": 7.11, "shortest_contact_between_layers_Å": 3.9}, "ground_state": {"method": "r²SCAN+rVV10", "program": "dft", "energy_above_hull_meV_per_atom": 21, "magnetic_order": "ferrimagnetic", "kind_of_order_is_decided_in_this_method": false}, "notes_on_the_results": {"notes": ["The layer's bands overlap only slightly, and the method makes gaps too narrow, so the real layer may have one.", "The remaining notes are on the crystal's structure and ground state.", "The magnetic order is undecided, since the lowest states are too close to rank with confidence."]}, "run_times": {"this_property": ["r²SCAN+rVV10 single point, 9 runs (12 atoms, spin-polarised): from 13 s (75 k-points, cell with vacuum) to 3.2 min (750 k-points) on 16 vCPUs, summing to 12 min.", "r²SCAN+rVV10 relaxation in a fixed cell, 3 runs (12 atoms, 75 k-points, spin-polarised, cell with vacuum): from 20 s (5 steps) to 28 s (6 steps) on 16 vCPUs (AMD EPYC), summing to 71 s.", "r²SCAN+rVV10 single point with band energies, 3 runs (12 atoms, 75 k-points, spin-polarised, cell with vacuum): from 21 s (bands at 20 k-points) to 77 s (bands at 118 k-points) on 16 vCPUs, summing to 2.7 min.", "Together these used 4.4 vCPU-hours."]}}